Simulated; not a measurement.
{"formula": "LiZr2(AsO4)3", "space_group": "R-3c", "property": "spin–orbit splittings at the band edges", "method": {"name": "r²SCAN with spin–orbit coupling", "program": "dft", "known_error": "In our tests on 11 semiconductors with no atom heavier than tellurium, r²SCAN's split-off energies were typically 5% under the measured ones (in Carrier and Wei, arXiv:cond-mat/0403409), while its gaps are usually too narrow, and its spin splittings have had only one test against measurement (Sakano et al., arXiv:1205.3005)."}, "notes": ["The bands, and so the gap, were made self-consistent with spin–orbit coupling, with no atom moved.", "The crystal has an inversion, which with time reversal keeps every level twofold, so no band's spins are split.", "The remaining notes are on the crystal's structure and ground state.", "A real form can lie above another if it is made at high pressure or temperature. DFT can also misrank two forms, as r²SCAN puts rutile above anatase, and hcp Co above bcc.", "The gap in r²SCAN is typically 20 to 30% too narrow, by our tests."], "caution": "The crystal's structure or ground state is in some doubt; see the notes after the results.", "structure": {"cell": {"a": 9.205, "c": 22.167}, "sites": [["Li", "6b", 0, 0, 0], ["Zr", "12c", 0, 0, 0.1404], ["As", "18e", 0.2947, 0, 0.25], ["O", "36f", 0.0038, 0.1902, 0.3113], ["O", "36f", 0.0186, 0.1809, 0.9229]], "relaxed_in": "r²SCAN", "starting_structure": "a calculated one from the Materials Project"}, "values": {"r²SCAN_gap_without_the_coupling_eV": 4.63, "r²SCAN_gap_with_the_coupling_eV": 4.63, "valence_top_at": "Γ", "conduction_bottom_at": "Γ", "valence_spin_splitting_meV": 0, "valence_spin_splitting_coefficient_α_eV_Å": 0, "conduction_spin_splitting_meV": 0, "conduction_spin_splitting_coefficient_α_eV_Å": 0}, "ground_state": {"method": "r²SCAN", "program": "dft", "energy_above_hull_meV_per_atom": 16, "magnetic_order": "none"}, "notes_on_the_results": {"notes": ["Without the coupling, neither edge is a threefold level that lies clear of the other bands, so no split-off energy is given.", "The remaining notes are on the crystal's structure and ground state.", "The crystal lies 16 meV per atom above another structure of this formula, one from the Materials Project in space group P2_1/c."]}, "run_times": {"this_property": ["r²SCAN+SOC single point with band energies (36 atoms, 16 k-points, with a search for the band edges over many further k-points): 19 s on 16 vCPUs (AMD EPYC)."]}}